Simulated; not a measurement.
{"material": "amorphous SiO₂/largely crystalline HfO₂ with an oxide layer of 75% Y and 25% Gd", "family": "dipole layers between amorphous silica and largely crystalline hafnia", "design": {"dopant": "Y", "codopant": "Gd", "share": 25}, "added_cations_1e14_per_cm2": {"Gd": 1.81, "Y": 5.44}, "method": "Learned potentials made this structure. NEP89 quenched the two films, and PET-MAD relaxed them, and then, with every mass set to 25 u, melted the middle of the stack at 5000 K, held it at 3200 K for 4.5 ps, cooled it to 1400 K in 9 ps and then to 100 K, and relaxed it. r²SCAN in VASP at 420 eV (PAW, Γ point, dipole correction) then relaxed it for up to 12 steps, towards 0.12 eV/Å. Atoms tagged 0 stayed where the potentials put them, and those tagged 2 moved as one body. A threshold shift is the vacuum step of a blank, which is the same stack with a layer of HfO₂, less this stack's. The learned potential is poor for open 4f shells, so it melted Y in place of Gd, and only the DFT relaxation tells the two apart. There Gd is trivalent, with its 4f electrons held in the core, so their levels are left out of the gap. Our DFT code has no PAW file of Eu, Gd or Yb with 4f in the core, so VASP calculated these cells. The undoped ones are our DFT code's.", "check_against_measurements": "This method missed its check: for six elements, differences between mean shifts were 0.32 V off, where 0.25 was allowed and predicting no change gives 0.44. That supports a large change's direction, and not its size. The other quantities are unchecked. Measured with Gd alone, in other stacks: about −0.35 V from a cap of unknown dose, though +0.11 V without the gate's silicon overlayer (Caraveo-Frescas et al., Applied Physics Letters, 2012). Measured with Y alone, in other stacks: −0.14 V for 0.1 nm of its oxide, and −0.22 V for 0.7 nm (Zheng et al., IEEE Transactions on Electron Devices, 2022).", "limits": "There is no silicon channel, gate metal or fixed charge, and the layer was put at the interface by hand. The potentials have no explicit long-range electrostatics. PET-MAD's energies favour large dipoles more than r²SCAN's do, so it probably exaggerates differences between layers. The slab's free faces can set its gap. The melt's height is fixed by an assumed volume for each oxide, which the added thickness mostly repeats.", "note": "This is one small glass. Its step scatters from glass to glass by 0.6 to 1.2 V, depending on the layer, so only the mean of many is a prediction. A state's shares are of its weight inside VASP's PAW spheres, and another division would give other shares.", "zero_of_the_shifts": "The blank only adds HfO₂ to HfO₂, which should shift nothing, yet its vacuum step lies 0.26 ± 0.05 V from that of the stack with no layer, for an unknown cause. So the zero of these shifts is unsure by about that much, and those from the blank were mostly more negative than the measured ones.", "threshold_shift_of_all_cells_V": {"mean": -0.417, "standard_error": 0.066, "cells": 128, "mean_from_the_stack_with_no_layer": -0.152}, "r2SCAN": {"vacuum_step_hafnia_less_silica_eV": -1.398, "slab_gap_eV": 4.352, "highest_filled_state_shares": {"O": 0.97, "Si": 0.01, "Hf": 0.0, "Gd": 0.0, "Y": 0.02}, "lowest_empty_state_shares": {"O": 0.16, "Si": 0.0, "Hf": 0.84, "Gd": 0.0, "Y": 0.0}, "threshold_shift_V": 0.002, "largest_force_left_eV_per_angstrom": 0.226, "dopants": {"Gd": {"effective_coordination_number": 5.43, "oxygen_bond_angstrom": 2.301, "share_of_its_oxygens_on_Si": 0.36, "share_of_its_oxygens_on_Hf": 0.45}, "Y": {"effective_coordination_number": 5.34, "oxygen_bond_angstrom": 2.255, "share_of_its_oxygens_on_Si": 0.38, "share_of_its_oxygens_on_Hf": 0.54}}, "Si_O_Si_bridges": 42, "oxygens_on_one_Si": 12, "O_O_bonds": 0}, "structure_from_the_learned_potentials": {"cell_angstrom": [10.5, 10.5, 29.0], "elements": "O O Si O Si O O O O O Si Si O O O O O O O Si O O Si O O O O O Si O O O O Si O Si O Si O O Si O O O Si O O O Si O Si Si Si Si Si O O O O O O O O O Si Si Si Si O Si O Si O O O Hf O O O O O O O Hf Hf O O O O O Hf Hf O O O O O O Hf Hf O O Hf O Hf O O Hf Hf O Hf Hf O O Hf O Hf O O Hf O O O O O O Hf O Hf O O Hf O O O Hf O Hf Hf O O Hf Hf O Gd O Y O Y Gd O O O O O Y Y O Y O O O Y O", "tags": "11101100100001111100010011001010101110101001101101000000001100000111111121221212111222211121221111211111122112211222122221212222112211121122211211111111111111111111", "positions_angstrom": [[10.486, 2.45, 12.831], [10.245, 4.658, 9.442], [2.112, 0.498, 9.495], [2.556, 7.418, 8.632], [10.315, 1.567, 11.476], [5.452, 5.268, 17.978], [2.048, 0.667, 7.806], [3.734, 3.728, 5.872], [1.478, 9.52, 9.8], [0.396, 8.59, 7.588], [4.088, 7.032, 8.282], [5.14, 9.681, 6.753], [4.251, 5.845, 7.195], [9.453, 0.184, 11.903], [7.771, 1.687, 13.266], [7.326, 3.968, 12.296], [0.257, 7.238, 9.888], [0.941, 5.364, 11.667], [7.866, 5.01, 7.483], [4.957, 4.532, 6.556], [5.914, 10.472, 7.955], [8.256, 0.028, 9.189], [1.022, 4.642, 8.446], [4.654, 8.32, 7.492], [6.826, 1.677, 10.742], [6.271, 9.044, 10.093], [7.579, 8.41, 7.784], [7.849, 2.363, 8.222], [5.683, 6.405, 16.788], [9.134, 9.117, 5.711], [5.449, 7.752, 17.727], [1.551, 3.405, 7.534], [7.098, 4.442, 9.807], [1.189, 8.236, 8.936], [6.766, 9.914, 12.79], [10.28, 5.856, 10.542], [4.369, 8.106, 12.094], [7.139, 3.821, 8.302], [3.591, 5.785, 11.72], [9.204, 5.132, 5.34], [2.456, 4.77, 11.18], [6.347, 9.361, 5.678], [3.873, 10.435, 6.08], [2.276, 4.773, 9.556], [8.198, 0.065, 12.97], [7.524, 7.031, 5.597], [6.26, 6.229, 11.684], [1.108, 1.386, 10.482], [2.306, 0.413, 6.222], [3.596, 0.56, 10.046], [7.704, 5.474, 5.934], [7.001, 9.549, 8.778], [0.225, 5.644, 5.728], [2.143, 3.384, 5.992], [7.676, 8.526, 6.158], [5.615, 3.677, 7.773], [6.231, 4.824, 5.528], [2.024, 1.841, 5.488], [4.839, 6.699, 9.642], [9.268, 2.275, 10.428], [0.423, 7.21, 5.272], [0.58, 5.734, 7.321], [1.295, 9.807, 5.556], [1.266, 4.502, 5.163], [0.193, 8.676, 5.996], [4.808, 6.809, 11.248], [7.376, 5.168, 11.214], [8.078, 1.556, 9.631], [8.859, 5.865, 11.301], [6.786, 2.458, 12.21], [5.212, 2.311, 12.542], [3.673, 2.576, 13.122], [9.288, 6.806, 22.002], [5.897, 10.401, 18.057], [7.538, 9.559, 23.776], [5.791, 8.27, 23.396], [4.257, 6.222, 16.018], [2.292, 4.286, 21.813], [4.081, 0.187, 20.113], [4.042, 1.876, 23.835], [9.715, 5.192, 17.951], [7.656, 1.282, 16.256], [7.561, 4.89, 20.08], [9.294, 3.028, 23.4], [0.54, 0.442, 22.302], [5.796, 4.278, 21.816], [0.544, 1.876, 23.829], [4.001, 2.918, 19.932], [0.6, 0.151, 20.141], [6.076, 2.518, 18.62], [9.289, 8.271, 23.395], [9.181, 9.261, 19.775], [4.035, 9.561, 23.77], [7.539, 7.119, 23.823], [0.688, 2.943, 19.741], [2.465, 0.197, 18.126], [3.994, 5.474, 20.122], [9.789, 6.631, 14.601], [7.54, 5.687, 22.296], [7.618, 1.215, 18.22], [7.504, 0.21, 20.174], [2.688, 2.889, 17.769], [5.876, 9.184, 19.683], [9.012, 2.588, 18.501], [2.288, 9.426, 19.684], [4.037, 7.121, 23.822], [4.04, 4.316, 23.768], [2.336, 3.996, 19.605], [2.674, 4.221, 15.938], [0.535, 9.562, 23.767], [4.038, 5.69, 22.296], [8.904, 5.807, 16.134], [9.874, 7.558, 17.1], [7.544, 1.874, 23.837], [4.04, 0.442, 22.308], [0.542, 4.317, 23.764], [3.813, 6.783, 18.54], [5.794, 9.529, 21.818], [2.29, 6.809, 21.998], [5.794, 3.025, 23.403], [2.293, 1.557, 22.014], [9.229, 10.373, 18.151], [5.79, 6.803, 22.006], [0.38, 8.147, 19.81], [2.287, 9.532, 21.812], [9.292, 4.282, 21.813], [2.293, 3.028, 23.398], [5.793, 1.554, 22.021], [4.156, 1.45, 18.374], [1.992, 5.67, 14.734], [9.29, 1.557, 22.016], [7.541, 0.44, 22.309], [0.583, 5.473, 20.142], [0.481, 0.516, 16.005], [7.558, 8.133, 19.671], [2.289, 8.273, 23.392], [2.248, 5.408, 18.003], [5.699, 4.159, 19.682], [0.539, 5.692, 22.291], [7.544, 4.315, 23.771], [9.284, 9.532, 21.816], [9.457, 4.139, 19.66], [0.601, 6.725, 18.44], [0.54, 7.121, 23.818], [9.51, 1.89, 15.014], [4.355, 9.188, 15.036], [0.53, 1.323, 18.191], [7.026, 6.399, 15.966], [5.029, 10.166, 11.403], [5.953, 10.372, 15.75], [9.052, 4.09, 15.185], [1.736, 8.778, 14.571], [8.858, 10.127, 14.373], [2.243, 7.973, 18.12], [2.777, 3.409, 11.982], [10.293, 8.806, 15.343], [0.254, 4.683, 13.834], [3.782, 3.457, 14.476], [3.367, 7.462, 14.221], [4.391, 1.188, 16.348], [1.06, 3.279, 15.428], [3.117, 1.099, 13.364], [2.653, 0.194, 15.294], [4.061, 8.172, 19.94]]}, "structure_after_r2SCAN": {"cell_angstrom": [10.5, 10.5, 29.0], "elements": "O O Si O Si O O O O O Si Si O O O O O O O Si O O Si O O O O O Si O O O O Si O Si O Si O O Si O O O Si O O O Si O Si Si Si Si Si O O O O O O O O O Si Si Si Si O Si O Si O O O Hf O O O O O O O Hf Hf O O O O O Hf Hf O O O O O O Hf Hf O O Hf O Hf O O Hf Hf O Hf Hf O O Hf O Hf O O Hf O O O O O O Hf O Hf O O Hf O O O Hf O Hf Hf O O Hf Hf O Gd O Y O Y Gd O O O O O Y Y O Y O O O Y O", "tags": "11101100100001111100010011001010101110101001101101000000001100000111111121221212111222211121221111211111122112211222122221212222112211121122211211111111111111111111", "positions_angstrom": [[10.61, 2.444, 12.711], [10.267, 4.647, 9.458], [2.188, 0.471, 9.459], [2.556, 7.418, 8.632], [10.425, 1.548, 11.374], [5.983, 4.992, 17.529], [2.048, 0.667, 7.806], [3.734, 3.728, 5.872], [1.507, 9.518, 9.798], [0.396, 8.59, 7.588], [4.088, 7.032, 8.282], [5.14, 9.681, 6.753], [4.251, 5.845, 7.195], [9.588, 0.148, 11.79], [7.926, 1.597, 13.158], [7.39, 3.917, 12.283], [0.265, 7.241, 9.893], [1.055, 5.347, 11.616], [7.866, 5.01, 7.483], [4.957, 4.532, 6.556], [5.914, 10.472, 7.955], [8.308, -0.005, 9.117], [1.022, 4.642, 8.446], [4.654, 8.32, 7.492], [6.955, 1.63, 10.683], [6.304, 9.058, 10.112], [7.579, 8.41, 7.784], [7.849, 2.363, 8.222], [6.038, 6.217, 16.416], [9.134, 9.117, 5.711], [5.853, 7.495, 17.449], [1.551, 3.405, 7.534], [7.144, 4.44, 9.81], [1.189, 8.236, 8.936], [6.853, 9.883, 12.788], [10.337, 5.847, 10.552], [4.396, 8.073, 12.006], [7.139, 3.821, 8.302], [3.696, 5.721, 11.672], [9.204, 5.132, 5.34], [2.554, 4.724, 11.111], [6.347, 9.361, 5.678], [3.873, 10.435, 6.08], [2.321, 4.773, 9.503], [8.347, -0.032, 12.854], [7.524, 7.031, 5.597], [6.334, 6.217, 11.668], [1.234, 1.405, 10.423], [2.306, 0.413, 6.222], [3.684, 0.501, 9.971], [7.704, 5.474, 5.934], [7.001, 9.549, 8.778], [0.225, 5.644, 5.728], [2.143, 3.384, 5.992], [7.676, 8.526, 6.158], [5.615, 3.677, 7.773], [6.231, 4.824, 5.528], [2.024, 1.841, 5.488], [4.898, 6.674, 9.599], [9.385, 2.238, 10.319], [0.423, 7.21, 5.272], [0.58, 5.734, 7.321], [1.295, 9.807, 5.556], [1.266, 4.502, 5.163], [0.193, 8.676, 5.996], [4.888, 6.779, 11.196], [7.446, 5.138, 11.224], [8.168, 1.519, 9.565], [8.938, 5.82, 11.353], [6.918, 2.39, 12.142], [5.34, 2.215, 12.4], [3.78, 2.392, 12.907], [9.738, 6.419, 21.54], [6.308, 10.106, 17.664], [7.988, 9.172, 23.314], [6.241, 7.883, 22.934], [4.527, 6.072, 15.83], [2.743, 3.899, 21.35], [4.513, -0.156, 19.674], [4.492, 1.489, 23.373], [10.129, 4.93, 17.587], [7.932, 1.102, 15.957], [8.002, 4.564, 19.652], [9.745, 2.641, 22.938], [0.99, 0.055, 21.84], [6.246, 3.891, 21.354], [0.994, 1.489, 23.367], [4.443, 2.603, 19.469], [1.045, -0.19, 19.688], [6.533, 2.194, 18.275], [9.739, 7.884, 22.932], [9.607, 8.85, 19.258], [4.486, 9.174, 23.308], [7.99, 6.732, 23.361], [1.093, 2.641, 19.392], [2.91, -0.137, 17.661], [4.435, 5.129, 19.667], [10.128, 6.581, 14.601], [7.99, 5.3, 21.834], [8.026, 0.882, 17.867], [7.988, -0.18, 19.728], [3.005, 2.535, 17.409], [6.277, 8.82, 19.235], [9.444, 2.267, 18.073], [2.713, 9.106, 19.246], [4.487, 6.734, 23.36], [4.49, 3.929, 23.306], [2.761, 3.652, 19.223], [2.825, 3.987, 15.756], [0.986, 9.175, 23.305], [4.489, 5.302, 21.834], [9.117, 5.743, 15.983], [10.045, 7.434, 17.154], [7.994, 1.487, 23.375], [4.491, 0.055, 21.846], [0.992, 3.93, 23.302], [4.185, 6.473, 18.136], [6.244, 9.142, 21.356], [2.741, 6.422, 21.536], [6.245, 2.638, 22.941], [2.743, 1.17, 21.552], [9.656, 10.046, 17.651], [6.24, 6.416, 21.544], [0.859, 7.813, 19.522], [2.738, 9.145, 21.35], [9.743, 3.894, 21.351], [2.743, 2.641, 22.936], [6.243, 1.166, 21.559], [4.613, 1.123, 17.968], [2.238, 5.474, 14.562], [9.741, 1.17, 21.554], [7.992, 0.053, 21.847], [1.012, 5.136, 19.728], [0.808, 0.447, 15.682], [7.959, 7.779, 19.262], [2.739, 7.886, 22.93], [2.629, 5.087, 17.661], [6.144, 3.861, 19.23], [0.989, 5.304, 21.828], [7.995, 3.928, 23.309], [9.734, 9.145, 21.354], [9.88, 3.81, 19.232], [0.986, 6.435, 18.128], [0.991, 6.734, 23.356], [9.718, 1.872, 14.864], [4.582, 8.971, 14.812], [0.971, 1.078, 17.838], [7.301, 6.391, 15.508], [5.016, 10.161, 11.431], [6.355, 10.092, 15.262], [9.177, 4.078, 14.979], [1.906, 8.632, 14.538], [9.002, 9.91, 14.215], [2.608, 7.645, 17.721], [2.894, 3.321, 11.841], [10.488, 8.822, 15.389], [0.419, 4.635, 13.721], [3.854, 3.149, 14.318], [3.47, 7.299, 14.078], [4.829, 0.975, 15.971], [1.136, 3.201, 15.339], [3.335, 0.849, 13.029], [2.976, 0.003, 15.092], [4.439, 7.842, 19.534]]}, "run_times": ["melt and quench of 2 cells with the learned potential PET-MAD, 64 runs (164 atoms): 2,762 to 4,802 s each on 4 vCPUs (AMD EPYC, Intel Xeon).", "r²SCAN relaxation in VASP, 128 runs (164 atoms): 996 to 7,577 s each on 16 vCPUs (AMD EPYC, Intel Xeon).", "HSE06 single point in VASP, 4 runs (164 atoms): 1,537 to 2,194 s each on 16 vCPUs (AMD EPYC, Intel Xeon)."]}